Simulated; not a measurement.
{"material": "amorphous SiO₂/largely crystalline HfO₂ with an oxide layer of 75% P and 25% Al", "family": "dipole layers between amorphous silica and largely crystalline hafnia", "design": {"dopant": "P", "codopant": "Al", "share": 25}, "added_cations_1e14_per_cm2": {"Al": 1.81, "P": 5.44}, "method": "Learned potentials made this structure. NEP89 quenched the two films, and PET-MAD relaxed them, and then, with every mass set to 25 u, melted the middle of the stack at 5000 K, held it at 3200 K for 4.5 ps, cooled it to 1400 K in 9 ps and then to 100 K, and relaxed it. r²SCAN at 500 eV (PAW, Γ point, dipole correction) then relaxed it for up to 12 steps, towards 0.12 eV/Å. Atoms tagged 0 stayed where the potentials put them, and those tagged 2 moved as one body. The undoped stacks' and crystalline oxides' values were calculated beforehand in the DFT code, with the same PAW files. A threshold shift is the vacuum step of a blank, which is the same stack with a layer of HfO₂, less this stack's. In trials with P alone, no chain of bonds joined the silica to the hafnia in 3 of 16 cells. The shift of such a cell is that of two separate faces with the oxide between them, and not of a bonded gate stack.", "check_against_measurements": "This method missed its check: for six elements, differences between mean shifts were 0.32 V off, where 0.25 was allowed and predicting no change gives 0.44. That supports a large change's direction, and not its size. The other quantities are unchecked. Measured with Al alone, in other stacks: +40 mV for each 10¹⁴/cm² (Suarez-Segovia et al., IEEE Electron Device Letters), and +0.12 V for 0.56 nm of its oxide (Zheng et al., IEEE Transactions on Electron Devices, 2022). No measured shift was compared for P.", "limits": "There is no silicon channel, gate metal or fixed charge, and the layer was put at the interface by hand. The potentials have no explicit long-range electrostatics. PET-MAD's energies favour large dipoles more than r²SCAN's do, so it probably exaggerates differences between layers. The slab's free faces can set its gap. The melt's height is fixed by an assumed volume for each oxide, which the added thickness mostly repeats.", "note": "This is one small glass. Its step scatters from glass to glass by 0.6 to 1.2 V, depending on the layer, so only the mean of many is a prediction. A state's shares are as the DFT code divides it among the atoms, and another division would give other shares.", "zero_of_the_shifts": "The blank only adds HfO₂ to HfO₂, which should shift nothing, yet its vacuum step lies 0.26 ± 0.05 V from that of the stack with no layer, for an unknown cause. So the zero of these shifts is unsure by about that much, and those from the blank were mostly more negative than the measured ones.", "threshold_shift_of_all_cells_V": {"mean": -0.291, "standard_error": 0.093, "cells": 126, "mean_from_the_stack_with_no_layer": -0.027}, "r2SCAN": {"vacuum_step_hafnia_less_silica_eV": -1.305, "slab_gap_eV": 4.014, "highest_filled_state_shares": {"O": 0.96, "Si": 0.0, "Hf": 0.04, "P": 0.0, "Al": 0.0}, "lowest_empty_state_shares": {"O": 0.38, "Si": 0.0, "Hf": 0.61, "P": 0.01, "Al": 0.0}, "threshold_shift_V": -0.196, "largest_force_left_eV_per_angstrom": 0.076, "dopants": {"Al": {"effective_coordination_number": 4.37, "oxygen_bond_angstrom": 1.793, "share_of_its_oxygens_on_Si": 0.22, "share_of_its_oxygens_on_Hf": 0.56}, "P": {"effective_coordination_number": 3.96, "oxygen_bond_angstrom": 1.536, "share_of_its_oxygens_on_Si": 0.08, "share_of_its_oxygens_on_Hf": 0.79}}, "Si_O_Si_bridges": 44, "oxygens_on_one_Si": 8, "O_O_bonds": 0}, "structure_from_the_learned_potentials": {"cell_angstrom": [10.5, 10.5, 30.0], "elements": "O Si O O O O Si O O O Si O O O Si O O Si O Si O Si O O O Si O Si Si O Si Si O O O O Si O O O O O Si O O O O O Si Si Si Si O O O O O O O O Si O O Si Si Si O O Si O Si O O Hf O Hf Hf Hf Hf O Hf O Hf Hf O O Hf O Hf O Hf O Hf O O Hf O O O Hf O Hf O O O O O O O O O O Hf O O O O O O O O O O O Hf Hf Hf O Hf O O Hf O O O O Hf O Hf O Hf O O O O O P Al P O O O O P P O P O O O O O Al O O P O O O O", "tags": "01010000100110100100010101110100001000111101111011010101101111101001001111221122122112121211222211111221222112212122211112221221111212111222212111111111111111111111111111", "positions_angstrom": [[2.121, 7.28, 5.271], [6.434, 9.514, 9.738], [10.264, 1.556, 8.006], [2.742, 1.166, 14.801], [2.691, 8.242, 7.761], [8.355, 8.876, 6.826], [4.831, 10.38, 6.155], [0.05, 10.174, 6.045], [6.372, 1.496, 12.197], [6.27, 8.581, 8.394], [0.687, 0.964, 6.782], [2.436, 8.946, 11.083], [1.351, 2.269, 9.935], [10.127, 7.461, 5.642], [1.327, 7.775, 11.251], [0.096, 8.623, 8.058], [5.405, 4.219, 6.421], [5.236, 4.86, 10.173], [1.073, 3.748, 7.611], [0.381, 2.865, 8.765], [3.674, 9.359, 5.576], [9.084, 3.556, 10.859], [3.021, 3.514, 5.748], [7.886, 9.092, 10.358], [0.8, 4.905, 5.287], [2.392, 1.274, 16.393], [7.252, 5.39, 13.715], [2.457, 0.371, 13.436], [0.868, 6.426, 5.855], [5.392, 3.218, 10.275], [1.425, 3.586, 6.036], [3.498, 0.993, 8.378], [4.831, 1.484, 5.681], [4.603, 10.494, 7.747], [6.389, 0.668, 9.674], [6.742, 6.724, 6.664], [9.913, 8.779, 6.596], [4.023, 2.496, 7.98], [3.457, 0.604, 9.956], [1.764, 3.882, 11.884], [8.534, 9.879, 12.748], [8.792, 4.913, 11.639], [6.857, 8.356, 6.908], [3.805, 5.219, 10.876], [1.886, 6.554, 12.148], [9.865, 3.884, 9.482], [6.348, 5.571, 11.126], [1.055, 6.288, 7.474], [2.715, 5.157, 12.071], [7.558, 5.799, 12.194], [1.317, 7.613, 8.364], [8.738, 8.681, 11.7], [0.813, 2.128, 5.633], [10.351, 8.38, 11.551], [2.126, 0.716, 7.525], [3.79, 10.498, 12.581], [1.557, 1.244, 12.441], [6.137, 9.443, 5.912], [7.841, 2.697, 10.382], [1.283, 7.051, 9.827], [3.731, 9.91, 11.04], [10.003, 2.605, 11.797], [4.263, 7.31, 14.4], [5.452, 5.758, 7.034], [6.432, 1.993, 10.646], [3.242, 7.932, 6.243], [4.287, 6.706, 6.428], [5.134, 9.168, 10.697], [4.372, 2.923, 6.436], [5.309, 5.519, 8.641], [1.09, 2.48, 11.531], [8.046, 7.327, 12.227], [4.243, 9.949, 21.077], [6.227, 3.769, 20.591], [2.568, 3.507, 22.708], [4.318, 4.921, 23.194], [2.204, 3.195, 20.55], [6.255, 8.211, 17.681], [4.317, 10.168, 23.207], [6.072, 6.033, 22.913], [6.076, 9.254, 20.667], [9.566, 3.504, 22.712], [0.817, 4.919, 23.194], [2.448, 9.126, 20.596], [3.569, 0.437, 17.182], [2.567, 0.781, 22.911], [9.554, 0.715, 20.479], [4.316, 8.795, 24.679], [9.685, 3.995, 20.293], [7.814, 3.546, 24.666], [2.98, 5.909, 15.196], [6.793, 4.444, 16.363], [9.568, 2.253, 24.296], [2.567, 8.755, 22.724], [4.314, 3.549, 24.664], [0.819, 10.167, 23.207], [2.819, 7.221, 20.393], [7.821, 10.139, 21.057], [2.11, 9.274, 18.597], [4.164, 6.232, 19.478], [5.848, 7.471, 19.853], [7.82, 4.919, 23.197], [0.817, 6.353, 24.724], [7.846, 7.142, 18.138], [4.318, 1.11, 24.724], [6.065, 3.509, 22.71], [6.065, 8.756, 22.724], [4.204, 7.547, 17.891], [7.015, 1.402, 17.562], [0.818, 1.109, 24.725], [0.82, 3.548, 24.664], [10.301, 7.44, 17.884], [2.568, 7.5, 24.303], [0.541, 2.186, 20.746], [7.823, 6.353, 24.727], [9.567, 0.776, 22.916], [6.07, 0.782, 22.913], [0.9, 4.773, 21.067], [2.438, 2.868, 16.814], [5.97, 0.708, 15.362], [0.769, 10.029, 21.092], [9.569, 6.031, 22.909], [9.566, 8.753, 22.722], [4.318, 6.354, 24.723], [4.994, 1.357, 18.522], [7.816, 10.167, 23.209], [6.068, 2.257, 24.294], [7.888, 4.764, 21.053], [0.311, 9.442, 17.543], [5.935, 1.942, 20.14], [0.808, 3.519, 18.595], [2.568, 2.258, 24.293], [3.259, 4.913, 13.595], [2.566, 6.033, 22.908], [8.574, 2.384, 20.041], [9.336, 5.242, 18.667], [7.055, 0.323, 13.628], [7.818, 1.108, 24.729], [9.569, 7.499, 24.303], [0.818, 8.794, 24.679], [6.07, 7.502, 24.305], [4.453, 4.736, 20.982], [7.813, 8.793, 24.68], [3.347, 1.92, 19.58], [9.631, 10.305, 18.773], [2.928, 4.577, 18.753], [9.165, 6.434, 17.736], [3.437, 9.104, 17.318], [1.899, 4.054, 17.686], [4.975, 2.912, 17.225], [8.304, 0.879, 15.25], [2.209, 8.656, 16.137], [6.097, 8.961, 13.845], [1.208, 8.5, 14.957], [5.5, 4.316, 17.141], [4.906, 8.994, 16.096], [5.415, 8.149, 14.909], [5.567, 9.843, 18.741], [6.44, 7.209, 15.687], [0.981, 0.653, 16.734], [1.353, 7.04, 14.584], [4.446, 5.206, 16.456], [7.49, 5.718, 15.37], [5.746, 4.806, 18.628], [8.985, 6.02, 16.251], [7.203, 0.586, 16.311], [1.673, 9.438, 13.797], [10.367, 8.907, 15.508], [7.426, 9.594, 16.757], [1.663, 5.153, 16.657]]}, "structure_after_r2SCAN": {"cell_angstrom": [10.5, 10.5, 30.0], "elements": "O Si O O O O Si O O O Si O O O Si O O Si O Si O Si O O O Si O Si Si O Si Si O O O O Si O O O O O Si O O O O O Si Si Si Si O O O O O O O O Si O O Si Si Si O O Si O Si O O Hf O Hf Hf Hf Hf O Hf O Hf Hf O O Hf O Hf O Hf O Hf O O Hf O O O Hf O Hf O O O O O O O O O O Hf O O O O O O O O O O O Hf Hf Hf O Hf O O Hf O O O O Hf O Hf O Hf O O O O O P Al P O O O O P P O P O O O O O Al O O P O O O O", "tags": "01010000100110100100010101110100001000111101111011010101101111101001001111221122122112121211222211111221222112212122211112221221111212111222212111111111111111111111111111", "positions_angstrom": [[2.121, 7.28, 5.271], [6.445, 9.592, 9.695], [10.264, 1.556, 8.006], [2.858, 1.474, 14.747], [2.691, 8.242, 7.761], [8.355, 8.876, 6.826], [4.831, 10.38, 6.155], [0.05, 10.174, 6.045], [6.406, 1.589, 12.114], [6.27, 8.581, 8.394], [0.687, 0.964, 6.782], [2.489, 9.027, 11.102], [1.36, 2.335, 9.944], [10.127, 7.461, 5.642], [1.355, 7.887, 11.239], [0.096, 8.623, 8.058], [5.405, 4.219, 6.421], [5.216, 4.922, 10.182], [1.073, 3.748, 7.611], [0.381, 2.865, 8.765], [3.674, 9.359, 5.576], [9.059, 3.629, 10.805], [3.021, 3.514, 5.748], [7.931, 9.255, 10.285], [0.8, 4.905, 5.287], [2.468, 1.643, 16.327], [7.298, 5.63, 13.693], [2.541, 0.619, 13.424], [0.868, 6.426, 5.855], [5.358, 3.285, 10.27], [1.425, 3.586, 6.036], [3.498, 0.993, 8.378], [4.831, 1.484, 5.681], [4.603, 10.494, 7.747], [6.37, 0.748, 9.595], [6.742, 6.724, 6.664], [9.913, 8.779, 6.596], [4.023, 2.496, 7.98], [3.469, 0.663, 9.956], [1.675, 4.06, 11.857], [8.573, 9.977, 12.711], [8.764, 4.978, 11.597], [6.857, 8.356, 6.908], [3.79, 5.3, 10.885], [1.891, 6.689, 12.18], [9.875, 3.924, 9.444], [6.325, 5.644, 11.128], [1.055, 6.288, 7.474], [2.69, 5.278, 12.07], [7.569, 5.923, 12.139], [1.317, 7.613, 8.364], [8.774, 8.814, 11.622], [0.813, 2.128, 5.633], [10.389, 8.524, 11.494], [2.126, 0.716, 7.525], [3.838, 10.666, 12.558], [1.602, 1.446, 12.443], [6.137, 9.443, 5.912], [7.821, 2.791, 10.278], [1.325, 7.106, 9.844], [3.772, 9.999, 11.054], [9.967, 2.678, 11.757], [4.261, 7.592, 14.348], [5.452, 5.758, 7.034], [6.424, 2.073, 10.563], [3.242, 7.932, 6.243], [4.287, 6.706, 6.428], [5.175, 9.26, 10.697], [4.372, 2.923, 6.436], [5.309, 5.519, 8.641], [1.065, 2.623, 11.518], [8.077, 7.44, 12.07], [4.333, 10.408, 21.011], [6.306, 4.25, 20.53], [2.64, 4.017, 22.651], [4.39, 5.431, 23.137], [2.255, 3.633, 20.511], [6.288, 8.601, 17.624], [4.389, 10.678, 23.15], [6.144, 6.543, 22.856], [6.152, 9.662, 20.611], [9.638, 4.013, 22.655], [0.889, 5.429, 23.137], [2.519, 9.6, 20.547], [3.634, 0.814, 17.139], [2.639, 1.291, 22.854], [9.611, 1.163, 20.422], [4.388, 9.304, 24.622], [9.747, 4.44, 20.26], [7.886, 4.056, 24.609], [2.966, 6.191, 15.116], [6.816, 4.809, 16.333], [9.64, 2.762, 24.239], [2.639, 9.265, 22.667], [4.386, 4.059, 24.608], [0.891, 10.677, 23.15], [2.849, 7.688, 20.346], [7.879, 10.607, 20.999], [2.148, 9.705, 18.55], [4.174, 6.67, 19.444], [5.877, 7.876, 19.828], [7.892, 5.429, 23.14], [0.889, 6.863, 24.668], [7.873, 7.533, 18.097], [4.39, 1.62, 24.667], [6.137, 4.019, 22.653], [6.137, 9.266, 22.667], [4.235, 7.962, 17.86], [7.038, 1.786, 17.442], [0.89, 1.619, 24.668], [0.892, 4.058, 24.607], [10.323, 7.854, 17.839], [2.64, 8.01, 24.246], [0.59, 2.647, 20.738], [7.895, 6.863, 24.67], [9.639, 1.286, 22.859], [6.142, 1.291, 22.856], [0.97, 5.24, 20.998], [2.486, 3.237, 16.753], [6.015, 1.002, 15.254], [0.848, 10.513, 21.038], [9.641, 6.541, 22.852], [9.638, 9.262, 22.665], [4.39, 6.864, 24.666], [5.047, 1.761, 18.499], [7.888, 10.676, 23.152], [6.14, 2.767, 24.237], [7.958, 5.254, 20.998], [0.361, 9.85, 17.492], [5.989, 2.435, 20.061], [0.858, 3.886, 18.551], [2.64, 2.768, 24.236], [3.234, 5.061, 13.602], [2.638, 6.543, 22.852], [8.62, 2.839, 20.009], [9.395, 5.648, 18.604], [7.142, 0.509, 13.568], [7.89, 1.618, 24.672], [9.641, 8.009, 24.246], [0.89, 9.304, 24.622], [6.142, 8.012, 24.248], [4.523, 5.214, 20.938], [7.885, 9.303, 24.623], [3.381, 2.329, 19.551], [9.706, 10.752, 18.716], [2.967, 4.978, 18.692], [9.198, 6.838, 17.684], [3.461, 9.485, 17.261], [1.943, 4.416, 17.639], [4.997, 3.316, 17.214], [8.357, 1.211, 15.171], [2.212, 8.974, 16.133], [6.114, 9.2, 13.766], [1.221, 8.817, 14.949], [5.516, 4.72, 17.101], [4.918, 9.326, 16.008], [5.416, 8.434, 14.855], [5.647, 10.25, 18.691], [6.452, 7.524, 15.641], [1.047, 1.025, 16.639], [1.346, 7.359, 14.565], [4.456, 5.585, 16.393], [7.526, 6.055, 15.328], [5.764, 5.253, 18.566], [9.012, 6.416, 16.203], [7.236, 0.941, 16.217], [1.73, 9.722, 13.794], [10.383, 9.265, 15.466], [7.462, 9.954, 16.69], [1.665, 5.502, 16.606]]}, "run_times": ["melt and quench of 2 cells with the learned potential PET-MAD, 64 runs (170 atoms): 2,314 to 6,516 s each on 4 vCPUs (AMD EPYC, Intel Xeon).", "r²SCAN relaxation, 128 runs (170 atoms): 113 to 1,440 s each on 16 vCPUs (AMD EPYC, Intel Xeon).", "HSE06 single point, 3 runs (170 atoms): 576 to 967 s each on 16 vCPUs (AMD EPYC, Intel Xeon)."]}